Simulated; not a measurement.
{"formula": "Mg2RhIn3", "space_group": "P6_3/mmc", "property": "optical response and colour of a metal", "method": {"name": "r²SCAN", "program": "dft", "known_error": "In our tests on 21 metals, its reflectance near 633 nm missed the measured one by 4 percentage points in the median, but by 19 to 28 in copper, TiN and AuAl₂, and in an earlier test by 38 in VN."}, "notes": ["The spectrum is that of independent particles, without local fields or spin–orbit coupling. The free electrons' damping isn't calculated, but taken as 0.1 eV. The transitions between bands are smeared by 0.1 eV, and their lifetimes, which would smooth peaks and dips, are left out.", "A reflectance is a flat surface's at normal incidence, and the colour is that of its mirror reflection in daylight. They and ε are means over polarisations. The film is free-standing and has that mean ε, and the sunlight is AM1.5G. The sphere is far smaller than the wavelength, and a value for a range is a mean over photon energy. The dip is the lowest clear local minimum from 390 to 750 nm, and its place is only rough.", "The lowest plasmon is taken as the first energy at which ε₁ rises through zero with an ε₂ under 2, or under 5 if that zero is sharp. The strongest peak of energy loss can lie far higher. Over 8 eV ε₁ often grazes zero, so the plasmon can be many eV wide, and another zero could have counted. Its energy hasn't been tested against measurement."], "structure": {"cell": {"a": 5.794, "c": 8.677}, "sites": [["Mg", "4f", "1/3", "2/3", 0.0566], ["Rh", "2a", 0, 0, 0], ["In", "6h", 0.8327, 0.6654, 0.25]], "relaxed_in": "r²SCAN", "starting_structure": "a guess, made by putting other elements into a known structure and scaling its cell"}, "values": {"unscreened_plasma_energy_of_free_electrons_eV": 5.34, "least_unscreened_plasma_energy_over_polarisations_eV": 5.21, "polarisation_of_plasmon_and_onset": "none, as they are those of the mean ε", "lowest_plasmon_eV": 12.48, "interband_onset_eV": null, "reflectance_percent": {"450 nm": 63, "550 nm": 63, "633 nm": 60, "650 nm": 59}, "permittivity_at_633_nm": {"ε1": -3.7, "ε2": 24}, "dip_in_reflectance": {"wavelength_nm": 650, "reflectance_percent": 59}, "interband_ε2": {"0.5 eV": 81, "0.75 eV": 39, "1 eV": 27, "1.25 eV": 29, "1.5 eV": 29, "2 eV": 24, "3 eV": 14, "5 eV": 5.2}, "plasmonic_quality_−ε1/ε2_at_633_nm": 0.15, "colour_CIELAB": {"L*": 83, "a*": -3, "b*": -1, "C*": 3}, "sunlight_absorbed_by_an_opaque_piece_percent": 34, "daylight_through_a_10_nm_film_percent": 17, "width_of_hyperbolic_range_eV": 0.0, "absorption_of_a_small_sphere_in_water_um2_per_um3": {"400 to 700 nm": 13, "700 to 1350 nm": 4.8}, "mean_interband_ε2_from_800_to_2500_nm": 37}, "ground_state": {"method": "r²SCAN", "program": "dft", "energy_above_hull_meV_per_atom": 158, "magnetic_order": "none"}, "notes_on_the_results": {"notes": ["The free electrons' plasma energy is 5.34 eV (5.4 across c and 5.2 along c). With the transitions between bands, the lowest plasmon lies at 12.48 eV, where the mean ε₁ rises through zero and ε₂, with the free electrons' part, is 0.41.", "The mean ε₂ of the transitions between bands is already over 1 at 0.3 eV, the lowest energy that is looked at, so no onset is given. A clear window, in which it stays under 1 just above the plasmon, is looked for only where the plasmon lies under 5 eV.", "At 633 nm, depending on the polarisation, it reflects 61% across c and 57% along c, a contrast of 4 points.", "The absorption of a small sphere of it in water has no strong, clear peak between 0.5 and 5 eV, but rises to 79 μm² per μm³ by 5 eV. The sphere's plasmon needs ε₁ near −3.5 and a small ε₂.", "The remaining notes are on the crystal's structure and ground state.", "The crystal lies 158 meV per atom above another structure of this formula, one built by analogy with a form of CeMgRhIn₃, in space group Pmma."]}, "run_times": {"this_property": ["r²SCAN single point with independent-particle optics (12 atoms, 320 k-points, 161 bands, k·p interpolation between the k-points): 2.4 min on 4 vCPUs (Intel Xeon)."]}}